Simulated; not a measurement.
{"formula": "LuCoSi", "space_group": "Pnma", "property": "plasma frequency and Fermi velocity", "method": {"name": "r²SCAN", "program": "The DFT code and BoltzTraP2 26.3.1", "known_error": "In our tests on 28 metals, its plasma frequencies missed the measured ones by 13% in the median and were mostly too high, most of all in the magnets Fe and FeSn, at 1.7 and 2.6 times the measured."}, "notes": ["BoltzTraP2 interpolated the bands from 774 irreducible k-points. The sums over the Fermi surface are at 300 K, without spin–orbit coupling. The plasma frequency is Drude's, unscreened. All electrons are taken to have one mean free path λ, which isn't calculated. Correlations that make electrons heavier are left out.", "These are the figures of the magnetic order that is given, and can change much with that order.", "The remaining notes are on the crystal's structure and ground state.", "r²SCAN can give a metal moments that are too large, or that the real one lacks, and can choose the wrong order."], "values": {"plasma_frequency_eV": 2.55, "rms_fermi_velocity_1e5_m_per_s": 2.62, "resistivity_times_mean_free_path_1e-16_ohm_m2": 21.0, "lowest_plasma_frequency_eV": 1.69, "highest_plasma_frequency_eV": 3.39, "resistivity_times_mean_free_path_along_best_axis_1e-16_ohm_m2": 11.5, "resistivity_times_mean_free_path_along_worst_axis_1e-16_ohm_m2": 46.3}, "structure": {"cell": {"a": 6.66, "b": 4.096, "c": 6.905}, "sites": [["Lu", "4c", 0.0131, 0.25, 0.1946], ["Co", "4c", 0.3445, 0.25, 0.9337], ["Si", "4c", 0.1992, 0.25, 0.603]], "relaxed_in": "r²SCAN", "starting_structure": "a calculated one from the Materials Project"}, "ground_state": {"method": "r²SCAN", "program": "dft", "energy_above_hull_meV_per_atom": 0, "magnetic_order": "antiferromagnetic"}, "notes_on_the_results": {"notes": ["The plasma frequency is 3.39 eV along b, 2.27 along c and 1.69 along a, with a root mean square of 2.55. On their own k-mesh, these sums have 0.57 states per eV and atom at the Fermi level.", "The resistivity times λ is 11.5 × 10⁻¹⁶ Ω m² along b, 29.5 along c and 46.3 along a, with a harmonic mean of 21.0."]}, "run_times": {"this_property": ["r²SCAN single point with band energies, 7 runs (12 atoms, 504 k-points, spin-polarised): from 46 s (bands at 117 k-points) to 71 s (bands at 320 k-points) on 16 vCPUs (AMD EPYC), summing to 6.7 min.", "BoltzTraP2, band interpolation and Boltzmann transport, 3 runs (12 atoms): from 3 s (10 bands, 117 irreducible k-points) to 5 s (12 bands, 774 irreducible k-points) on 4 vCPUs (Intel Xeon), summing to 13 s.", "Together these used 1.8 vCPU-hours."]}}